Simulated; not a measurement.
{"material": "amorphous Si₂₈Sb₁₄Ge₁₂Se₄₆", "family": "infrared chalcogenide glasses", "design": {"base": "Se", "second": "Sb", "second_percent": 14, "third": "Ge", "third_percent": 12, "fourth": "Si", "fourth_percent": 28}, "nominal_atomic_percent": {"Ge": 12.0, "Sb": 14.0, "Se": 46.0, "Si": 28.0}, "method": "One cell of this glass, which learned potentials quenched from the melt and DFT then relaxed. One cell's values scatter about the glass's. The melts were cooled under a load, which was chosen to bring six trial glasses near their measured densities. So fast a quench leaves more disorder than a real glass has, and the composition may really crystallise or unmix. VASP then calculated the cells in r²SCAN+rVV10 at one k-point, without spin. A cell counts as relaxed if no force is over 0.15 eV/Å. A learned potential proposes how the ions follow a strain or a field, and directions in which it slides are pinned. That can leave one cell's modulus a fifth too high. The moduli are Voigt's averages, an upper bound. Neighbours are counted within 0.4 Å of the sum of their covalent radii but not across four-membered rings, and their means are over the atoms. The mean bond length averages each kind of bond's median. The formation energy is from the elements' crystals and molecules, whose runs had their own cutoff and k-meshes, with no correction. The electrons' responses are plain r²SCAN's. The spectrum is of independent electrons on a finer mesh, with the empty bands raised by HSE06's shift. Tauc's line is fitted where α is 100,000 to 400,000 per cm. The index is at 1550 nm, from that spectrum alone. The index leaves out the defects' absorption, below the Tauc gap or under 0.25 eV in r²SCAN. A nearly gapless cell's index can be a fifth from the others'.", "check_against_measurements": {"summary": "Against measurements on chalcogenide films and glasses, this method's mean error, and its root-mean-square error in a change, were: density 3% low and 4% (32 cases, and 1 with no value); Young's modulus 14% low and 20% (32 cases); index 7% high and 11% (18 cases); dielectric constant κ 4% high and 24% (8 cases, and 2 with no value); Tauc gap 22% low and 29% (27 cases). Over amorphous materials of all sorts, they were 1% high and 2% for 50 bond lengths, and 1% high and 13% for 53 coordination numbers. Between like materials the Tauc gap did no better than predicting no change. There were too few cases to judge dielectric constant κ. No formation energy or thermal conductivity was compared.", "properties": {"density": {"bar": "met", "least_change_taken_as_resolved": "10%"}, "Young's modulus": {"bar": "missed, with an error in a change of 20%, against a bar of 13% and 44% for predicting no change", "least_change_taken_as_resolved": "22%"}, "refractive index": {"bar": "missed, with an error in a change of 11%, against a bar of 3.5% and 22% for predicting no change", "least_change_taken_as_resolved": "13%"}, "mean bond length": {"bar": "missed, with an error in a change of 2.7% among films, against a bar of 2% and 22% for predicting no change", "least_change_taken_as_resolved": "4%"}, "mean coordination number": {"bar": "missed, with an error in a change of 13% (15% among films), against a bar of 10% and 69% for predicting no change", "least_change_taken_as_resolved": "17%"}}, "failed": {"Tauc gap, between like materials": "an error in a change of 29%, against a bar of 9% and 24% for predicting no change"}}, "atoms_in_the_cell": {"Ge": 12, "Sb": 14, "Se": 46, "Si": 28}, "density_g_per_cm3": 4.118, "youngs_modulus_gpa": 29.477, "mean_coordination": 2.96, "mean_bond_length_angstrom": 2.435, "formation_energy_ev_per_atom": -0.186, "static_dielectric_constant": 12.407, "refractive_index": 2.98, "tauc_gap_ev": 1.235, "bulk_modulus_gpa": 19.835, "shear_modulus_gpa": 11.769, "electronic_dielectric_constant": 8.809, "hse06_gap_between_levels_at_gamma_ev": 0.858, "failures": [], "structure_from_the_learned_potential": {"cubic_cell_side_angstrom": 14.137, "positions_angstrom": {"Ge": [[13.248, 7.218, 1.526], [0.126, 2.01, 3.411], [0.696, 12.637, 6.732], [2.217, 0.112, 7.833], [4.768, 4.234, 8.312], [5.316, 2.175, 0.482], [5.821, 4.592, 14.136], [12.169, 6.998, 12.478], [4.077, 11.298, 7.041], [3.907, 9.271, 3.681], [0.193, 9.363, 2.022], [2.949, 7.322, 6.739]], "Sb": [[10.882, 7.855, 0.483], [5.759, 0.478, 12.402], [1.693, 5.443, 9.991], [3.454, 7.673, 9.298], [13.14, 5.897, 3.826], [0.764, 5.668, 0.238], [6.136, 1.598, 2.993], [13.218, 8.582, 9.105], [0.739, 7.353, 12.132], [3.354, 0.516, 3.634], [4.161, 11.884, 4.42], [3.66, 1.717, 6.239], [0.816, 12.738, 4.111], [1.867, 5.895, 3.381]], "Se": [[12.516, 3.687, 2.33], [9.861, 10.189, 7.689], [2.998, 2.647, 0.858], [7.753, 10.035, 2.977], [13.158, 8.214, 6.498], [1.405, 9.891, 9.381], [4.037, 12.258, 0.952], [7.427, 9.332, 10.381], [8.69, 4.081, 10.535], [9.416, 13.28, 2.046], [8.992, 2.806, 1.555], [13.982, 12.939, 11.375], [11.292, 1.208, 10.21], [0.874, 1.592, 9.153], [0.193, 2.451, 12.614], [9.473, 5.975, 7.367], [10.6, 7.391, 10.636], [2.536, 5.18, 5.903], [11.386, 10.663, 3.979], [8.198, 12.497, 5.384], [1.363, 10.009, 0.015], [11.125, 13.71, 6.622], [5.713, 0.386, 7.172], [5.082, 3.06, 10.404], [3.187, 0.285, 12.068], [7.422, 11.122, 13.408], [4.09, 9.77, 12.148], [5.974, 5.2, 2.349], [5.869, 9.738, 7.068], [6.041, 6.357, 9.003], [12.719, 0.034, 3.56], [7.049, 3.523, 7.099], [4.209, 5.829, 12.908], [9.592, 5.769, 3.258], [7.97, 5.646, 13.666], [0.889, 13.587, 0.684], [12.238, 4.609, 9.009], [6.616, 6.793, 5.127], [11.38, 10.371, 0.064], [11.59, 4.665, 12.734], [10.77, 11.325, 10.859], [13.829, 2.495, 5.793], [9.929, 2.371, 5.045], [7.849, 12.975, 9.309], [4.742, 8.614, 1.524], [11.704, 0.19, 13.999]], "Si": [[8.134, 4.962, 1.681], [3.417, 4.158, 11.534], [10.728, 5.119, 10.702], [4.9, 8.22, 5.664], [9.334, 11.59, 3.597], [12.481, 10.945, 1.951], [13.282, 0.159, 9.664], [1.64, 8.534, 3.733], [1.186, 8.745, 5.992], [6.099, 10.767, 11.589], [6.67, 11.911, 3.778], [4.361, 13.208, 8.49], [8.882, 10.939, 9.623], [9.082, 3.88, 8.303], [12.919, 13.225, 1.46], [12.774, 12.793, 7.929], [11.759, 1.786, 6.361], [6.139, 12.798, 0.127], [2.485, 2.356, 12.787], [10.376, 3.595, 3.185], [5.809, 12.776, 10.358], [11.151, 2.681, 8.428], [13.808, 0.294, 13.095], [7.219, 5.871, 7.104], [3.637, 10.132, 0.247], [7.11, 13.497, 2.132], [11.769, 10.794, 8.847], [1.799, 10.598, 7.217]]}}, "structure_relaxed_by_dft": {"cubic_cell_side_angstrom": 14.129, "positions_angstrom": {"Ge": [[13.109, 7.279, 1.673], [0.37, 1.538, 3.544], [0.637, 12.597, 6.776], [2.189, 0.094, 7.811], [4.517, 4.132, 7.634], [5.369, 2.129, 0.514], [5.894, 4.564, 14.103], [12.174, 7.036, 12.614], [4.071, 11.25, 6.987], [3.918, 9.196, 3.66], [0.172, 9.396, 2.067], [2.873, 7.234, 6.859]], "Sb": [[10.793, 7.938, 0.549], [5.793, 0.561, 12.212], [1.529, 5.715, 10.151], [3.547, 7.738, 9.376], [13.295, 5.741, 3.884], [0.754, 5.797, 0.35], [6.283, 1.577, 3.104], [13.244, 8.624, 9.145], [0.72, 7.591, 12.252], [3.608, 0.457, 3.461], [4.192, 11.814, 4.372], [3.622, 1.645, 6.118], [0.647, 12.904, 4.175], [1.96, 5.963, 3.073]], "Se": [[12.603, 3.705, 2.313], [9.885, 10.136, 7.704], [3.038, 2.81, 0.9], [7.721, 9.908, 2.959], [13.07, 8.365, 6.516], [1.46, 9.953, 9.367], [4.047, 12.322, 0.833], [7.378, 9.266, 10.366], [8.826, 4.077, 10.532], [9.369, 13.093, 1.873], [9.057, 2.849, 1.567], [13.988, 12.961, 11.451], [11.336, 1.291, 10.228], [0.902, 1.573, 9.204], [0.211, 2.524, 12.617], [9.458, 6.139, 7.508], [10.681, 7.405, 10.71], [2.23, 4.988, 6.784], [11.369, 10.573, 3.925], [8.223, 12.422, 5.313], [1.346, 10.192, 0.118], [11.143, 13.745, 6.681], [5.692, 0.412, 7.165], [4.227, 2.898, 9.762], [3.182, 0.355, 12.11], [7.377, 11.15, 13.344], [4.025, 9.78, 12.124], [5.964, 5.237, 2.34], [5.781, 9.599, 7.087], [5.812, 6.059, 8.953], [12.469, 0.009, 3.574], [7.355, 3.446, 7.056], [4.408, 5.772, 12.632], [9.608, 5.781, 3.359], [8.02, 5.726, 13.72], [0.852, 13.739, 0.781], [12.411, 4.653, 9.093], [6.609, 6.696, 5.172], [11.435, 10.404, 0.004], [11.629, 4.673, 12.828], [10.672, 11.341, 10.884], [13.947, 2.449, 5.812], [10.099, 2.316, 4.968], [7.813, 12.919, 9.274], [4.689, 8.567, 1.459], [11.666, 0.243, 13.981]], "Si": [[8.16, 5.002, 1.739], [3.276, 4.186, 11.394], [10.844, 5.118, 10.763], [4.838, 8.067, 5.663], [9.319, 11.476, 3.518], [12.479, 10.972, 1.929], [13.293, 0.172, 9.707], [1.638, 8.5, 3.719], [1.142, 8.658, 5.99], [6.051, 10.747, 11.533], [6.682, 11.828, 3.714], [4.346, 13.161, 8.429], [8.82, 10.884, 9.602], [9.246, 3.954, 8.271], [12.858, 13.266, 1.473], [12.738, 12.784, 8.011], [11.879, 1.815, 6.379], [6.149, 12.906, 0.015], [2.511, 2.426, 12.819], [10.493, 3.649, 3.148], [5.753, 12.735, 10.301], [11.297, 2.772, 8.435], [13.79, 0.379, 13.129], [7.224, 5.763, 7.164], [3.63, 10.169, 0.229], [7.1, 13.465, 2.085], [11.736, 10.8, 8.915], [1.785, 10.552, 7.154]]}}, "run_times": ["melt and quench on a learned NEP in LAMMPS, and an anneal on PET-MAD-S 1.6, 6 runs (100 atoms): 1,053 to 1,979 s each on 4 vCPUs (AMD EPYC).", "r²SCAN+rVV10 relaxation in VASP, 6 runs (100 atoms): 383 to 1,017 s each on 16 vCPUs (AMD EPYC, Intel Xeon).", "r²SCAN response to a field in VASP, 4 runs (100 atoms): 1,202 to 2,146 s each on 16 vCPUs (AMD EPYC, Intel Xeon).", "r²SCAN+rVV10 force constants in VASP, 4 runs (100 atoms): 483 to 717 s each on 16 vCPUs (AMD EPYC, Intel Xeon).", "r²SCAN+rVV10 elastic constants in VASP, 6 runs (100 atoms): 581 to 795 s each on 16 vCPUs (AMD EPYC, Intel Xeon).", "HSE06 levels in VASP, 4 runs (100 atoms): 125 to 184 s each on 16 vCPUs (AMD EPYC, Intel Xeon).", "r²SCAN optical spectrum in VASP, 4 runs (100 atoms): 342 to 605 s each on 16 vCPUs (AMD EPYC, Intel Xeon)."]}